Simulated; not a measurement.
{"formula": "HoErAc2O6", "space_group": "P2_1/c", "property": "band gap", "method": {"name": "HSE06, without phonons or spin–orbit coupling, but for the values that name the coupling", "program": "our DFT code"}, "notes": ["HSE06's band edges were sought on its k-mesh, at points where the ground state's bands lie at or near their edges, and where its own levels pointed to a narrower gap. So a place that symmetry doesn't fix is usually taken from those bands, and is only rough.", "Real 4f levels can lie within the gap, and absorb light below it.", "Coordinates of k are in the reciprocal axes of the conventional cell.", "The remaining notes are on the crystal's structure and ground state.", "Ho and Er are calculated as trivalent, with their 4f electrons held in the core, so those moments and levels are left out. Their PAW files are pslibrary's, regenerated with an added f projector that was set by agreement with VASP.", "The ground state's values with spin–orbit coupling are our DFT code's without it, plus the changes that VASP finds in r²SCAN, since our DFT code can't add it with our PAW files that hold 4f electrons in the core."], "values": {"band_gap_eV": 5.84, "gap_type": "indirect", "valence_top_at": "near k = (0.32, 0.11, −0.36)", "conduction_bottom_at": "Γ", "least_direct_gap_eV": 5.93, "least_direct_gap_at": "Γ", "band_gap_with_spin_orbit_eV": 5.79, "least_direct_gap_with_spin_orbit_eV": 5.87}, "structure": {"cell": {"a": 5.984, "b": 6.135, "c": 10.437, "beta": 124.96}, "sites": [["Ho", "2a", 0, 0, 0], ["Er", "2d", 0.5, 0, 0.5], ["Ac", "4e", 0.2628, 0.0461, 0.75], ["O", "4e", 0.1416, 0.0434, 0.2507], ["O", "4e", 0.2595, 0.7004, 0.0585], ["O", "4e", 0.3593, 0.2017, 0.0588]], "relaxed_in": "r²SCAN", "starting_structure": "a calculated one from the Alexandria database"}, "ground_state": {"method": "r²SCAN", "program": "our DFT code", "energy_above_hull_meV_per_atom": 0, "band_gap_eV": 5.04, "band_gap_with_spin_orbit_eV": 4.99, "magnetic_order_without_4f_moments": "none"}, "notes_on_the_results": {"notes": ["The gap with spin–orbit coupling is HSE06's, less the 0.05 eV that the coupling takes from the gap in VASP's r²SCAN on this structure. That is only an estimate. The least direct gap with it is estimated in the same way. The coupling can't be added in our DFT code, since our PAW files with 4f electrons in the core are only scalar-relativistic."], "on_the_method": {"known_error": "In our tests on crystals other than halides to which it gave 4 to 6 eV, HSE06 missed 14 measured band gaps by 0.4 eV on average, nearly always too narrow, and 28 edges of absorption by as much, either way."}}, "run_times": {"this_property": ["Our DFT code, HSE06 single point with band energies (20 atoms, 24 k-points, bands at 6 k-points): 9.2 min on 32 vCPUs (Intel Xeon)."]}}